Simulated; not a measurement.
{"formula": "IrTe6I3", "space_group": "R-3c", "property": "electric field gradients and quadrupole couplings", "method": {"name": "r²SCAN+rVV10", "program": "dft", "known_error": "These runs use's own PAW data, which differ from the ground state's."}, "notes": ["The gradients are for atoms at rest. Vzz is the tensor's principal value of largest size. A coupling is the size of eQVzz/h, for the isotope's tabulated quadrupole moment Q (Stone, IAEA, INDC(NDS)-0833, 2021).", "Spin–orbit coupling is left out, which can move the gradients at and beside Ir, Te and I. In our tests it moved some heavy elements' by next to nothing, and Bi's in Bi₂Se₃ by over half.", "The remaining notes are on the crystal's structure and ground state.", "Without spin–orbit coupling, a narrow gap in r²SCAN+rVV10 of a compound of Sb, Te, Hg or Tl can be too wide as well as too narrow.", "With spin–orbit coupling a gap in r²SCAN+rVV10 is usually too narrow, so it needn't be nearer the real one than the gap without."], "caution": "The crystal's structure or ground state is in some doubt; see the notes after the results.", "values": {"sites": {"Ir": {"Vzz_1e21_V_per_m2": -1.04, "asymmetry": 0.0, "Vzz_axis": "along c", "isotope": "191Ir", "quadrupole_coupling_size_MHz": 20.6, "highest_NQR_line_MHz": 10.3}, "Te": {"Vzz_1e21_V_per_m2": 51.1, "asymmetry": 0.59}, "I": {"Vzz_1e21_V_per_m2": -37.1, "asymmetry": 0.21, "isotope": "127I", "quadrupole_coupling_size_MHz": 617, "highest_NQR_line_MHz": 183}}}, "structure": {"cell": {"a": 15.447, "c": 10}, "sites": [["Ir", "6a", 0, 0, 0.25], ["Te", "36f", 0.0684, 0.1632, 0.0959], ["I", "18e", 0.7309, 0, 0.25]], "relaxed_in": "r²SCAN+rVV10", "starting_structure": "a calculated one from the Materials Project"}, "ground_state": {"method": "r²SCAN+rVV10", "program": "dft", "energy_above_hull_meV_per_atom": 0, "magnetic_order": "none"}, "notes_on_the_results": {"notes": ["By Löwdin's projections in the DFT code, Ir's d orbitals hold 8.12 electrons, and dxy + dx²−y² − (dxz + dyz)/2 − dz² is −0.02, with z along the axis of Vzz. These counts move charge from anions to cations, so they compare only between sites with like neighbours, and to about 0.03 electron. A positive imbalance makes Vzz more positive, but uneven p orbitals, which aren't counted, often outweigh it.", "The gradient at Ir is less sure than the known error says.", "The remaining notes are on the crystal's structure and ground state.", "The ground state's band edges weren't searched for again with spin–orbit coupling, so its gap with that may be too wide."]}, "run_times": {"this_property": ["r²SCAN+rVV10 single point with electric field gradients (20 atoms, 4×4×4 k-mesh): 59 s on 4 vCPUs (Intel Xeon).", "r²SCAN+rVV10 single point (20 atoms, 4×4×4 k-mesh): 23 s on 16 vCPUs (AMD EPYC).", "Together these used 10 vCPU-minutes."]}}